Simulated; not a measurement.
{"formula": "YSbOSe2", "space_group": "P4/nmm", "property": "Mössbauer parameters", "of": {"nucleus": "121Sb"}, "method": {"name": "r²SCAN+rVV10", "program": "dft", "known_error": "These runs use's own PAW data, which differ from the ground state's."}, "notes": ["The parameters are for atoms at rest. Velocities are for the γ ray of 37.13 keV. The coupling is eQVzz, for the ground level's tabulated quadrupole moment Q of −543 mb (Stone, IAEA, INDC(NDS)-0833, 2021).", "Spin–orbit coupling is left out, which can move the gradients at and beside Sb. In our tests it moved some heavy elements' by next to nothing, and Bi's in Bi₂Se₃ by over half.", "The remaining notes are on the crystal's structure and ground state.", "The ground state's two gaps alone don't show whether spin–orbit coupling has inverted the bands."], "caution": "The crystal's structure or ground state is in some doubt; see the notes after the results.", "structure": {"origin_choice": 2, "cell": {"a": 3.947, "c": 14.319}, "sites": [["Y", "2c", 0.25, 0.25, 0.0765], ["Sb", "2c", 0.25, 0.25, 0.6382], ["O", "2a", 0.75, 0.25, 0], ["Se", "2c", 0.25, 0.25, 0.3907], ["Se", "2c", 0.25, 0.25, 0.816]], "relaxed_in": "r²SCAN+rVV10", "starting_structure": "a guess, made by putting other elements into a structure that a learned potential had relaxed, and scaling its cell"}, "values": {"sites": {"Sb": {"isomer_shift_mm_per_s": -5.51, "quadrupole_coupling_mm_per_s": 5.42, "Vzz_1e21_V_per_m2": -12.4, "asymmetry": 0, "Vzz_axis": "along c (towards a neighbouring Se)"}}}, "ground_state": {"method": "r²SCAN+rVV10", "program": "dft", "energy_above_hull_meV_per_atom": 26, "magnetic_order": "none"}, "notes_on_the_results": {"notes": ["By Löwdin's projections in the DFT code, Sb's valence shell holds 1.84 s and 2.53 p electrons, of which the p orbital along the axis of Vzz holds 0.87 electrons, and the two across it 0.83 each on average. These counts move charge from anions to cations, so they compare only between sites with like neighbours, and to about 0.03 electron. In our tests an imbalance of under 0.2 electron followed the gradient poorly. In a few test crystals an s electron was worth about −19 mm/s of shift, and a p electron +1.", "The isomer shift is against InSb, from the density at the nucleus by a straight line that is fitted to the measured shifts of 16 sites. How well it ranks similar crystals hasn't been tested.", "The remaining notes are on the crystal's structure and ground state.", "The ground state's bands, in r²SCAN+rVV10, touch or overlap only slightly, and that functional can close a real gap."]}, "run_times": {"this_property": ["r²SCAN+rVV10 single point with electric field gradients (10 atoms, 1,800 k-points): 1.7 min on 4 vCPUs (Intel Xeon).", "r²SCAN+rVV10 single point with electric field gradients on a coarser k-mesh as a check (10 atoms, 864 k-points): 24 s on 4 vCPUs (Intel Xeon).", "r²SCAN+rVV10 single point (10 atoms, 196 k-points): 20 s on 4 vCPUs (AMD EPYC).", "Together these used 9.7 vCPU-minutes."]}}